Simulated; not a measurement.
{"formula": "Ca2InRhO6", "space_group": "P2_1/c", "property": "effective masses", "method": {"name": "r²SCAN without spin–orbit coupling or phonons, as the bare bands' conductivity masses, averaged over each edge's carriers at 300 K", "program": "The DFT code and BoltzTraP2 26.3.1"}, "notes": ["A carrier's mass is the harmonic mean over directions.", "The distance to the next band is the least at one k-point, among the states within 0.1 eV of the edge.", "The masses are averaged over magnetic domains.", "Spin–orbit coupling on its heavy atoms can change the masses markedly.", "The moments are held in their order, which a real crystal may have lost at 300 K. Another order, even of nearly the same energy, can halve or double a heavy mass.", "The remaining notes are on the crystal's structure and ground state.", "r²SCAN can choose the wrong magnetic order, or give one to a crystal that really has none."], "caution": "Some of these results are doubtful; see the notes after them.", "values": {"electron_mass_mₑ": 5.0, "electron_masses_by_direction_mₑ": {"at 6° from c": 3.9, "along b": 4.8, "at 6° from the normal to the bc plane": 7.4}, "electron_density_of_states_mass_mₑ": 3.9, "effective_density_of_conduction_states_at_300_K_per_cm3": 1.9e+20, "distance_to_the_next_conduction_band_of_its_spin_eV": 0.02, "hole_mass_mₑ": 4.4, "hole_masses_by_direction_mₑ": {"at 26° from [101]": 3.0, "along b": 4.1, "at 9° from [10−1]": 10}, "hole_density_of_states_mass_mₑ": 6.2, "effective_density_of_valence_states_at_300_K_per_cm3": 3.9e+20, "distance_to_the_next_valence_band_of_its_spin_eV": 0.03}, "structure": {"cell": {"a": 5.442, "b": 5.697, "c": 9.481, "beta": 124.3}, "sites": [["Ca", "4e", 0.2639, 0.0602, 0.7498], ["In", "2a", 0, 0, 0], ["Rh", "2d", 0.5, 0, 0.5], ["O", "4e", 0.1531, 0.045, 0.2602], ["O", "4e", 0.2625, 0.6842, 0.0491], ["O", "4e", 0.3771, 0.2102, 0.0616]], "relaxed_in": "r²SCAN", "starting_structure": "a calculated one from the Alexandria database"}, "ground_state": {"method": "r²SCAN", "program": "dft", "energy_above_hull_meV_per_atom": 45, "magnetic_order": "antiferromagnetic"}, "notes_on_the_results": {"notes": ["The gap of these bands, 0.12 eV, is well under HSE06's, 1.38, but HSE06 can overstate the gaps of such compounds, so either may be the nearer.", "The real crystal may be a metal, without these band edges.", "The magnetic cell is twice as large as the crystal's primitive cell. That folds the bands, so the next band can be the same one, brought from another wavevector.", "The remaining notes are on the crystal's structure and ground state.", "Without a U, the gap in r²SCAN of a compound with moments on an open d shell can be several times too narrow.", "The ground state leaves out spin–orbit coupling, which is strong on Rh, and can change or remove the moments, and with them the order and any gap."], "on_the_method": {"known_error": "We have no test on magnets or on bands as narrow as its electrons' and holes', whose masses depend strongly on the functional, and whose real carriers often hop as small polarons."}}, "run_times": {"this_property": ["r²SCAN single point with band energies, 6 runs (40 atoms, 200 k-points, spin-polarised): from 1.7 min (bands at 1 k-point) to 3.5 min (bands at 320 k-points) on 16 vCPUs (AMD EPYC), summing to 17 min.", "BoltzTraP2, band interpolation and Boltzmann transport (40 atoms, 14 bands, 581 irreducible k-points): 8 s on 4 vCPUs (Intel Xeon).", "Together these used 4.5 vCPU-hours."]}}